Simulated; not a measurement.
{"formula": "Pt5CuZn6", "space_group": "Cmmm", "property": "electric field gradients and quadrupole couplings", "method": {"name": "r²SCAN", "program": "dft", "known_error": "These runs use's own PAW data, which differ from the ground state's."}, "notes": ["The gradients are for atoms at rest. Vzz is the tensor's principal value of largest size. A coupling is the size of eQVzz/h, for the isotope's tabulated quadrupole moment Q (Stone, IAEA, INDC(NDS)-0833, 2021). A site's number counts its element's sites in the structure's order.", "Spin–orbit coupling is left out, which can move the gradients at and beside Pt. In our tests it moved some heavy elements' by next to nothing, and Bi's in Bi₂Se₃ by over half."], "caution": "Some of these results are doubtful; see the notes after them.", "values": {"sites": {"Pt1": {"Vzz_1e21_V_per_m2": 19.7, "asymmetry": 0.03, "Vzz_axis": "along c"}, "Pt2": {"Vzz_1e21_V_per_m2": 20.7, "asymmetry": 0.04, "Vzz_axis": "along c"}, "Pt3": {"Vzz_1e21_V_per_m2": 10.5, "asymmetry": 0.09, "Vzz_axis": "along c"}, "Cu": {"Vzz_1e21_V_per_m2": 3.88, "asymmetry": 0.13, "isotope": "63Cu", "quadrupole_coupling_size_MHz": 20.6, "highest_NQR_line_MHz": 10.3}, "Zn1": {"Vzz_1e21_V_per_m2": 2.95, "asymmetry": 0.77, "isotope": "67Zn", "quadrupole_coupling_size_MHz": 8.7, "highest_NQR_line_MHz": 2.39}, "Zn2": {"Vzz_1e21_V_per_m2": -2.4, "asymmetry": 0.74, "isotope": "67Zn", "quadrupole_coupling_size_MHz": 7.07, "highest_NQR_line_MHz": 1.95}}}, "structure": {"cell": {"a": 3.973, "b": 11.946, "c": 7.048}, "sites": [["Pt", "2a", 0, 0, 0], ["Pt", "4i", 0, 0.3335, 0], ["Pt", "4j", 0, 0.3395, 0.5], ["Cu", "2d", 0, 0, 0.5], ["Zn", "4l", 0, 0.5, 0.249], ["Zn", "8n", 0, 0.167, 0.2513]], "relaxed_in": "r²SCAN", "starting_structure": "a calculated one from the Alexandria database"}, "ground_state": {"method": "r²SCAN", "program": "dft", "energy_above_hull_meV_per_atom": 6, "magnetic_order": "none"}, "notes_on_the_results": {"notes": ["By Löwdin's projections in the DFT code, Pt1's d orbitals hold 9.30 electrons, and dxy + dx²−y² − (dxz + dyz)/2 − dz² is −0.07, with z along the axis of Vzz; Pt2's d orbitals hold 9.30 electrons, and dxy + dx²−y² − (dxz + dyz)/2 − dz² is −0.07, with z along the axis of Vzz; Pt3's d orbitals hold 9.36 electrons, and dxy + dx²−y² − (dxz + dyz)/2 − dz² is −0.03, with z along the axis of Vzz. These counts move charge from anions to cations, so they compare only between sites with like neighbours, and to about 0.03 electron. A positive imbalance makes Vzz more positive, but uneven p orbitals, which aren't counted, often outweigh it.", "The gradient at Pt1, Pt2 and Pt3 is what is left of large parts that cancel.", "At Cu, Zn1 and Zn2, a coarser mesh of k-points may change the gradient by up to a quarter, or by 0.04 × 10²¹ V/m² where it is small.", "We haven't compared a gradient at Pt1, Pt2 and Pt3 with measurement, so the known error doesn't cover it.", "The remaining notes are on the crystal's structure and ground state.", "Another structure of this formula, one built by analogy with a form of Mg₆Pt₅Cu, in space group P2/m, lies 6 meV per atom below the crystal."]}, "run_times": {"this_property": ["r²SCAN single point with electric field gradients (12 atoms, 1,120 k-points): 98 s on 4 vCPUs (Intel Xeon).", "r²SCAN single point with electric field gradients on a coarser k-mesh as a check (12 atoms, 540 k-points): 56 s on 4 vCPUs (Intel Xeon).", "r²SCAN single point (12 atoms, 540 k-points): 66 s on 4 vCPUs (Intel Xeon).", "Together these used 15 vCPU-minutes."]}}